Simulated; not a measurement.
{"formula": "CoNb2O6", "space_group": "Pbcn", "property": "the electronic and static permittivities, Born charges and optical vibrations at Γ", "method": {"name": "the dielectric response, starting from the crystal as relaxed in r²SCAN+D4", "program": "our DFT code", "run_in": "r²SCAN+D4, with HSE06's ε∞", "as_run": ["Our DFT code calculated the vibrations at Γ and the Born charges in r²SCAN+D4, from the forces and the Berry phases with atoms moved, for the relaxed crystal, in its magnetic order. Perturbation theory here doesn't take that functional with spin, so the electronic permittivity is HSE06's, on the same structure. In our tests HSE06's electronic permittivity was 5% below the measured one in MnO, and 7 to 25% below PBEsol+U's in four oxides."], "by_quantity": ["birefringence: HSE06, on the structure from r²SCAN+D4, of the electrons alone, at long wavelengths; in size", "electronic permittivity: HSE06, on the structure from r²SCAN+D4", "refractive index: HSE06, on the structure from r²SCAN+D4, of the electrons alone, at long wavelengths"], "in_general": "Perturbation theory gives the electronic permittivity and, except in most magnets, the Born charges. Where it can't take the ground state's functional, another stands in. Harmonic vibrations give the ions' part. Against measurements, r²SCAN's electronic permittivity was typically 5% off (HSE06's 2%), at worst 31% high or 66% low, and the top frequency 3%. Across 120 crystals, r²SCAN's static permittivity was typically 4% off below 20, and 21% above. Our DFT code gives the electrons' response and force constants. A repeat uses VASP. Our own scripts take slopes where runs give only forces or Berry phases, impose symmetry and sum rules, find the modes, and apply Gonze and Lee's formulas."}, "notes": ["Our DFT code calculated the vibrations at Γ and the Born charges in r²SCAN+D4, from the forces and the Berry phases with atoms moved, for the relaxed crystal, in its magnetic order. Perturbation theory here doesn't take that functional with spin, so the electronic permittivity is HSE06's, on the same structure. In our tests HSE06's electronic permittivity was 5% below the measured one in MnO, and 7 to 25% below PBEsol+U's in four oxides."], "structure": {"cell": {"a": 14.081, "b": 5.708, "c": 5.022}, "sites": [["Co", "4c", 0, 0.1565, 0.25], ["Nb", "8d", 0.1593, 0.3179, 0.7447], ["O", "8d", 0.0783, 0.1178, 0.9088], ["O", "8d", 0.0947, 0.3934, 0.4203], ["O", "8d", 0.2445, 0.3773, 0.0737]], "relaxed_in": "r²SCAN+D4", "starting_structure": "a measured one from the Crystallography Open Database"}, "values": {"electronic_permittivity": "5.04 (in HSE06, on the structure from r²SCAN+D4)", "static_permittivity": 24.1, "refractive_index": "2.244 (in HSE06, on the structure from r²SCAN+D4)", "birefringence": "0.12 (in HSE06, on the structure from r²SCAN+D4)", "lowest_optical_vibration_at_Γ_in_cm⁻¹": "75 (in r²SCAN+D4)", "highest_vibration_at_Γ_without_the_longitudinal_shift_in_cm⁻¹": "856 (in r²SCAN+D4)", "highest_vibration_at_Γ_with_the_longitudinal_shift_in_cm⁻¹": 869}, "notes_on_the_results": {"notes": ["Electronic permittivity ε∞, with the ions held: 4.96 along a, 4.80 along b and 5.34 along c, with a mean of 5.04. Well below the gap and above the vibrations, the mean gives a refractive index of 2.244, and the birefringence is 0.120.", "Born charges in e, as means over directions: Co +2.57 (principal values +2.30, +2.33 and +3.08), Nb +6.39 (principal values +5.47, +6.28 and +7.41), O1 −2.24 (principal values −4.18, −1.43 and −1.12), O2 −2.60 (principal values −4.23, −2.47 and −1.10), O3 −2.83 (principal values −4.92, −2.54 and −1.03).", "Static permittivity, with the ions free and the cell held: 18.4 along a, 20.4 along b and 33.4 along c, with a mean of 24.1. Of the 19.0 that the ions add to the mean, 3.11 comes from the vibration at 238 cm⁻¹ (kinetic energy 51% O, 35% Nb and 14% Co), 2.89 from that at 221 cm⁻¹ (69% O and 29% Nb) and 2.42 from that at 254 cm⁻¹ (53% O and 38% Nb). The lowest vibration that adds 0.1 or more is at 128 cm⁻¹ (79% Nb and 16% Co), and adds 0.74. The polar vibrations' mean frequency, weighted by what each adds and taken over inverse squares, is 233 cm⁻¹.", "Optical vibrations at Γ, without the longitudinal shift, run from 75 to 856 cm⁻¹, and number 105. The lowest one's kinetic energy is 77% Nb and 23% O, and the highest one's 86% O and 14% Nb. With the field that a long polar wave brings, the highest frequency in any direction is 869 cm⁻¹.", "For comparison, the crystal was relaxed again and calculated wholly in PBEsol, with a U of 3.32 eV on Co, without dispersion forces. Its volume there is 0.3% larger. That gives a mean electronic permittivity of 6.04 and a static one of 25.5, with the lowest vibration at 73 cm⁻¹."]}, "run_times": {"this_calculation": ["Our DFT code, r²SCAN+D4 finite-difference Γ-point phonons with their ground state (36 atoms, 60 k-points, spin-polarised): 40 min on 16 vCPUs (AMD EPYC).", "Our DFT code, r²SCAN+D4 single point with Berry-phase polarisation, 28 runs (36 atoms, 168 k-points, spin-polarised): 9.5 to 35 min each on 16 vCPUs, summing to 7.6 h.", "Our DFT code, HSE06 single point (36 atoms, 24 k-points, spin-polarised): 82 s on 16 vCPUs (AMD EPYC).", "Our DFT code, HSE06 DFPT permittivity and Born charges with their ground state (36 atoms, 24 k-points, spin-polarised): 41 min on 32 vCPUs (AMD EPYC).", "Our DFT code, PBEsol+U single point, 2 runs (36 atoms, 24 k-points, spin-polarised): 75 to 94 s each on 4 vCPUs (Intel Xeon).", "Our DFT code, PBEsol+U single point (36 atoms, 100 k-points, spin-polarised): 49 s on 16 vCPUs (Intel Xeon).", "Our DFT code, PBEsol+U search for the lowest filling of the orbitals (36 atoms, 9 k-points, spin-polarised, light settings): 9.8 min on 4 vCPUs (Intel Xeon).", "Our DFT code, PBEsol+U relaxation (36 atoms, 24 k-points, spin-polarised, 6 steps): 20 s on 16 vCPUs (AMD EPYC).", "Our DFT code, PBEsol+U single point with band energies, 3 runs (36 atoms, 100 k-points, spin-polarised): from 20 s (bands at 7 k-points) to 46 s (bands at 19 k-points) on 16 vCPUs, summing to 1.7 min.", "Our DFT code, PBEsol+U DFPT Γ-point phonons, permittivity and Born charges with their ground state (36 atoms, 40 k-points, 160-point k-mesh for the field's response in a reduced basis, spin-polarised): 77 min on 16 vCPUs (Intel Xeon).", "Together these used 176 vCPU-hours."]}}